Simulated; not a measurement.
{"formula": "Sc3CrGa3Ge2", "space_group": "P-62m", "property": "magnetic ground state among collinear orders", "method": {"name": "r²SCAN", "program": "dft", "known_error": "On metals of V to Ni other than oxides and halides in our tests, it told rightly whether a magnet has a net moment or is an antiferromagnet in 82 of 96, made strong magnets' net moments 14% too large on average, and gave moments to 13 of 22 that have no magnetic order. Its competing phases and elements may have used any of our builds. Put on one zero, their energies agreed within 0.13 meV per atom in nine of ten, but about one magnetic run in fifty ended in another state."}, "notes": ["The moments are spins alone, and a site's is that within a sphere whose radius is about 0.4 of its atom's shortest bond.", "r²SCAN puts the magnetic metals Cr, Fe and Co too low in energy beside many of their compounds, so one that has been made can seem unstable, most of all where that element is among its competing phases.", "Plain r²SCAN's moments in the antiferromagnetic metals that we tested were about right where the measured ones are large, but 1 to 2 μB too high where those are about 2 μB or less. Plain r²SCAN also gives moments, small or large, to many metals that have no magnetic order."], "caution": "Some of these results are doubtful; see the notes after them.", "structure": {"cell": {"a": 6.725, "c": 4.022}, "sites": [["Sc", "3f", 0.4179, 0, 0], ["Cr", "1a", 0, 0, 0], ["Ga", "3g", 0.7558, 0, 0.5], ["Ge", "2d", "1/3", "2/3", 0.5]], "relaxed_in": "r²SCAN", "starting_structure": "a calculated one from the Alexandria database"}, "values": {"magnetic_order": "antiferromagnetic", "kind_of_order_is_decided_in_this_method": false, "net_moment_μB_per_formula_unit": 0.0, "site_moments_μB": {"Sc": 0.0, "Cr": [2.88, -2.88], "Ga": [0.05, -0.05, 0.0]}, "list_of_orders": [{"order": "parallel spins", "energy_meV_per_magnetic_atom": 0}, {"order": "spins opposed in none of the Cr–Cr pairs at 4.03 Å and 2/3 at 6.71 Å", "energy_meV_per_magnetic_atom": 1.0}, {"order": "the ground state's order (spins opposed in half of the Cr–Cr pairs at 4.03 Å and 1/3 at 6.71 Å)", "energy_meV_per_magnetic_atom": 5.9}, {"order": "spins opposed in all of the Cr–Cr pairs at 4.03 Å and none at 6.71 Å", "energy_meV_per_magnetic_atom": 7.4}]}, "ground_state": {"method": "r²SCAN", "program": "dft", "energy_above_hull_meV_per_atom": 37}, "notes_on_the_results": {"notes": ["By their coarse meshes of k-points, the list's energies can be several meV off.", "The magnetic order is undecided, since the lowest states are too close to rank with confidence. One of them has a net moment of 2.8 μB per formula unit, and the values are for another. Spins are opposed in half of the Cr–Cr pairs at 4.02 Å. The spins form (101) layers 3.3 Å apart, two up and two down.", "This is the lowest state found from six collinear starts. The list's distances and energies, per Cr, are from rougher runs with fewer k-points, on the structure relaxed from parallel spins. With the two compared states relaxed and with the full k-points, this state lies 1.4 meV per Cr below parallel spins. The list leaves out further states, from +44 up.", "By our own fit to the orders' energies, the couplings compete. So a non-collinear order, which this search leaves out, may be lower.", "In its magnetic order, a distortion shifts atoms by up to 0.03 Å, which is averaged out in the structure that is given."]}}